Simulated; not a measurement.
{"material": "amorphous Nb₀.₆Si₀.₄O₂.₃ on GaN", "family": "amorphous insulators on GaN and silicon carbide", "design": {"channel": "GaN", "host": "Nb", "guest": "Si", "share": 0.4, "nitrogen": 0}, "what": "one cell of amorphous Nb₀.₆Si₀.₄O₂.₃", "formula": "Nb18O69Si12", "method": "Quenched from the melt with the learned potential PET-MAD, which also gave the vibrations, and relaxed with its cell in r²SCAN (our DFT code). The gap with vibrations is from one snapshot, so its difference from the gap at rest is noisy. A gap is at Γ. It passes over one filled level for every 20 anions, and up to as many empty ones that are spread over fewer than ten atoms. Our DFT code is version 0.2.0, and VASP is version 6.6.1, in our patched build r10. PET-MAD gives forces in two ways, as the gradient of its energy and by a quicker direct prediction, which needn't agree with it. This cell was quenched with the gradient, and the glasses in the method's own check against measurements with the direct forces. The optical permittivity is from r²SCAN in VASP.", "check_against_measurements": {"summary": "Barriers for holes were compared with 18 photoemission values from three groups, mostly of simple oxides on GaN. A change of insulator within one group's values was 0.63 eV off, against 1.03 eV for predicting no change, but among the metal oxides alone it was hardly better than predicting no change. Barriers for electrons failed the same check (1.6 eV off, no better than no change), and oxynitrides, the interface's own dipole and the other properties are unchecked.", "properties": {"barrier for holes": {"bar": "missed, with an error in a change of 0.63 eV, where 0.5 was allowed and predicting no change gives 1.03", "least_change_taken_as_resolved": "0.65 eV"}}, "failed": {"barrier for electrons": "an error in a change of 1.63 eV, against a bar of 0.50 and 1.60 for predicting no change"}}, "known_limit": "Against 12 measured cases on GaN and SiC, ten of this method's conduction edges were within about 0.8 eV, as often high as low. MgO's was about 3 eV too low, and that of an oxide of Al and Ti 1.5 eV too high. So a change in the barrier for electrons between insulators was no better than predicting none.", "caveats": ["By our own rule, a cell is partly crystallised if its cations' strongest Bragg peak is over half a perfect crystal's. Glassy ones have 0.15 to 0.4 of it, and some lie between.", "The hybrid's gaps of these glasses can miss those of real films by about 2 eV either way. Silica's is 9.9 eV against a measured 8.9 (Afanas'ev and Stesmans, 2000), and MgO's barriers on GaN are 2.3 eV for holes and 0.1 for electrons, against a measured 1.2 and 2.8 (Supardan and colleagues, 2019)."], "quench_ps": 13.8, "partly_crystallised": false, "density_g_cm3": 3.081, "optical_permittivity_zz": 3.091, "gap_ev": {"r2scan": 3.649, "hse06": 4.698, "dielectric_dependent_pbe0": 6.15, "dielectric_dependent_pbe0_with_vibrations": 5.774}, "cations": {"Nb": {"anions_around": 5.222, "median_bond_angstrom": 1.936}, "Si": {"anions_around": 4.0, "median_bond_angstrom": 1.622}}, "largest_force_left_ev_angstrom": 0.031, "structure_from_learned_potential": {"lattice_angstrom": [[11.867, 0.0, 0.0], [0.0, 11.867, 0.0], [0.0, 0.0, 11.867]], "sites_fractional": [["O", 0.3309, 0.5848, 0.6229], ["Nb", 0.3283, 0.6148, 0.7746], ["Nb", 0.1061, 0.7805, 0.6511], ["O", 0.1471, 0.4226, 0.493], ["O", 0.2382, 0.6502, 0.1526], ["O", 0.4607, 0.2085, 0.7349], ["O", 0.4624, 0.7216, 0.7625], ["Nb", 0.5157, 0.3569, 0.7441], ["O", 0.0547, 0.2445, 0.9839], ["O", 0.7127, 0.7981, 0.8], ["Si", 0.1168, 0.7141, 0.1668], ["O", 0.5585, 0.394, 0.248], ["O", 0.6657, 0.4778, 0.4175], ["O", 0.3551, 0.6589, 0.9465], ["O", 0.9332, 0.8984, 0.3422], ["Nb", 0.4023, 0.6164, 0.4676], ["O", 0.2687, 0.1517, 0.1303], ["O", 0.4614, 0.9778, 0.7306], ["Si", 0.7025, 0.9599, 0.5763], ["O", 0.4872, 0.5923, 0.3299], ["O", 0.4618, 0.7647, 0.1523], ["Nb", 0.942, 0.5914, 0.9646], ["O", 0.0619, 0.4742, 0.9593], ["O", 0.5586, 0.9587, 0.1276], ["Si", 0.55, 0.0132, 0.0021], ["O", 0.2094, 0.716, 0.7699], ["O", 0.8035, 0.7151, 0.4678], ["O", 0.6404, 0.3864, 0.0405], ["Si", 0.7497, 0.6675, 0.1504], ["O", 0.4464, 0.2828, 0.0962], ["Nb", 0.8633, 0.8522, 0.7789], ["O", 0.028, 0.8793, 0.7454], ["O", 0.4539, 0.5024, 0.0906], ["O", 0.8632, 0.3242, 0.0698], ["O", 0.2397, 0.8649, 0.6126], ["O", 0.6321, 0.0797, 0.5951], ["O", 0.4396, 0.0957, 0.9906], ["Nb", 0.5557, 0.8428, 0.7683], ["O", 0.8179, 0.5914, 0.0607], ["O", 0.2225, 0.2442, 0.3651], ["O", 0.2634, 0.3419, 0.6418], ["Si", 0.803, 0.0866, 0.9495], ["Nb", 0.1086, 0.5428, 0.3781], ["O", 0.0852, 0.3202, 0.7633], ["O", 0.0744, 0.6937, 0.2976], ["Si", 0.955, 0.2243, 0.0767], ["Nb", 0.3826, 0.6426, 0.0926], ["O", 0.2559, 0.6101, 0.4035], ["Si", 0.3591, 0.1988, 0.0349], ["O", 0.9652, 0.4583, 0.6512], ["O", 0.0352, 0.6694, 0.07], ["Nb", 0.304, 0.3191, 0.4932], ["O", 0.39, 0.4367, 0.4549], ["O", 0.8883, 0.1056, 0.0567], ["Si", 0.5963, 0.5118, 0.3061], ["O", 0.9211, 0.725, 0.6592], ["O", 0.397, 0.9932, 0.5174], ["O", 0.5427, 0.9071, 0.9167], ["O", 0.0668, 0.8064, 0.4947], ["O", 0.7531, 0.5373, 0.6117], ["Si", 0.637, 0.5059, 0.5474], ["Nb", 0.0892, 0.868, 0.3441], ["O", 0.8119, 0.9455, 0.6585], ["Si", 0.5275, 0.3883, 0.1162], ["O", 0.9548, 0.5514, 0.4369], ["Nb", 0.7641, 0.3527, 0.9415], ["O", 0.2436, 0.8886, 0.3921], ["Si", 0.3205, 0.8818, 0.5035], ["Nb", 0.1269, 0.4527, 0.655], ["O", 0.4027, 0.7734, 0.488], ["Nb", 0.1419, 0.351, 0.9003], ["Nb", 0.7906, 0.8213, 0.3631], ["Nb", 0.8996, 0.5905, 0.5786], ["O", 0.1127, 0.4605, 0.2591], ["O", 0.2841, 0.2725, 0.9448], ["O", 0.5821, 0.3936, 0.6066], ["O", 0.8465, 0.9735, 0.8851], ["Nb", 0.1608, 0.1645, 0.2486], ["O", 0.6432, 0.3449, 0.8274], ["O", 0.6737, 0.5784, 0.2182], ["Si", 0.5832, 0.8304, 0.1675], ["O", 0.0232, 0.2224, 0.1958], ["O", 0.6693, 0.0788, 0.9813], ["O", 0.1275, 0.8486, 0.1815], ["O", 0.6379, 0.8256, 0.2911], ["Nb", 0.4762, 0.089, 0.6206], ["O", 0.4105, 0.2074, 0.5207], ["O", 0.6683, 0.7581, 0.0856], ["O", 0.1123, 0.0354, 0.3091], ["O", 0.0992, 0.6117, 0.6131], ["O", 0.5436, 0.6021, 0.5531], ["O", 0.8468, 0.4684, 0.884], ["O", 0.6122, 0.8651, 0.6176], ["O", 0.738, 0.952, 0.4483], ["O", 0.8352, 0.7344, 0.2294], ["O", 0.2086, 0.4909, 0.7979], ["O", 0.8116, 0.2075, 0.8829], ["O", 0.9194, 0.7109, 0.8739], ["O", 0.4342, 0.4729, 0.8042]]}, "structure_after_r2scan": {"lattice_angstrom": [[11.64, 0.141, -0.019], [0.141, 11.701, 0.015], [-0.019, 0.015, 12.321]], "sites_fractional": [["O", 0.3286, 0.591, 0.621], ["Nb", 0.326, 0.6164, 0.7673], ["Nb", 0.103, 0.7816, 0.6435], ["O", 0.1477, 0.4262, 0.4918], ["O", 0.2327, 0.654, 0.148], ["O", 0.4576, 0.2089, 0.7334], ["O", 0.4601, 0.721, 0.7631], ["Nb", 0.5201, 0.3535, 0.7437], ["O", 0.0565, 0.2508, 0.9812], ["O", 0.712, 0.7995, 0.7956], ["Si", 0.1098, 0.7214, 0.1682], ["O", 0.5629, 0.3897, 0.2483], ["O", 0.6691, 0.4603, 0.4229], ["O", 0.35, 0.6565, 0.9404], ["O", 0.9269, 0.9044, 0.3436], ["Nb", 0.4071, 0.6139, 0.4686], ["O", 0.2712, 0.1533, 0.1296], ["O", 0.452, 0.9786, 0.7335], ["Si", 0.6982, 0.9584, 0.578], ["O", 0.497, 0.5882, 0.3398], ["O", 0.4537, 0.7672, 0.1496], ["Nb", 0.9428, 0.5975, 0.9674], ["O", 0.0685, 0.4841, 0.9603], ["O", 0.5616, 0.9559, 0.1207], ["Si", 0.5543, 0.0116, 0.0], ["O", 0.2008, 0.7178, 0.7649], ["O", 0.8035, 0.7151, 0.4652], ["O", 0.6404, 0.3945, 0.0446], ["Si", 0.7546, 0.6598, 0.1597], ["O", 0.4489, 0.284, 0.0992], ["Nb", 0.8645, 0.8534, 0.7747], ["O", 0.0278, 0.8856, 0.734], ["O", 0.4508, 0.507, 0.1001], ["O", 0.8616, 0.3235, 0.0706], ["O", 0.2404, 0.8602, 0.6066], ["O", 0.6299, 0.0832, 0.5972], ["O", 0.442, 0.0978, 0.99], ["Nb", 0.5521, 0.8447, 0.7691], ["O", 0.8224, 0.5875, 0.0677], ["O", 0.2273, 0.2479, 0.3594], ["O", 0.2532, 0.3316, 0.6366], ["Si", 0.8091, 0.0869, 0.9482], ["Nb", 0.1113, 0.5435, 0.3761], ["O", 0.0825, 0.321, 0.7683], ["O", 0.0734, 0.6969, 0.2955], ["Si", 0.9595, 0.2237, 0.0726], ["Nb", 0.3759, 0.6477, 0.0828], ["O", 0.2579, 0.6121, 0.4048], ["Si", 0.3613, 0.2015, 0.0374], ["O", 0.9638, 0.449, 0.6373], ["O", 0.0274, 0.6821, 0.0725], ["Nb", 0.2988, 0.3188, 0.4907], ["O", 0.3917, 0.4338, 0.4617], ["O", 0.8981, 0.1018, 0.0508], ["Si", 0.6052, 0.5021, 0.3128], ["O", 0.9146, 0.727, 0.66], ["O", 0.3962, 0.9921, 0.5203], ["O", 0.5448, 0.9083, 0.9136], ["O", 0.0623, 0.8062, 0.4915], ["O", 0.7587, 0.5357, 0.6065], ["Si", 0.6435, 0.4924, 0.5484], ["Nb", 0.0866, 0.8704, 0.3452], ["O", 0.8096, 0.9469, 0.6572], ["Si", 0.529, 0.3904, 0.1214], ["O", 0.9561, 0.5535, 0.4341], ["Nb", 0.7641, 0.3577, 0.9465], ["O", 0.2432, 0.8872, 0.3937], ["Si", 0.3213, 0.8802, 0.5018], ["Nb", 0.1242, 0.4464, 0.6541], ["O", 0.4097, 0.7724, 0.486], ["Nb", 0.1435, 0.3547, 0.8981], ["Nb", 0.7857, 0.8226, 0.3629], ["Nb", 0.9032, 0.5948, 0.5716], ["O", 0.1208, 0.4585, 0.2628], ["O", 0.288, 0.2774, 0.9476], ["O", 0.5972, 0.3806, 0.6133], ["O", 0.8502, 0.9758, 0.8786], ["Nb", 0.1656, 0.1665, 0.2473], ["O", 0.6379, 0.3432, 0.8392], ["O", 0.6892, 0.5677, 0.2326], ["Si", 0.5789, 0.8276, 0.168], ["O", 0.0276, 0.224, 0.1883], ["O", 0.6747, 0.0776, 0.9831], ["O", 0.1216, 0.8567, 0.1865], ["O", 0.6316, 0.8282, 0.289], ["Nb", 0.4718, 0.0869, 0.6233], ["O", 0.4062, 0.205, 0.5258], ["O", 0.6644, 0.7454, 0.0955], ["O", 0.1141, 0.0396, 0.31], ["O", 0.0905, 0.6106, 0.6108], ["O", 0.5449, 0.5892, 0.5563], ["O", 0.8466, 0.474, 0.8896], ["O", 0.6062, 0.8666, 0.6216], ["O", 0.7278, 0.948, 0.4529], ["O", 0.8364, 0.7343, 0.2344], ["O", 0.2042, 0.4917, 0.7907], ["O", 0.815, 0.2115, 0.8878], ["O", 0.921, 0.7157, 0.8737], ["O", 0.4312, 0.4723, 0.7937]]}, "run_times": ["r²SCAN and HSE06 on the channel's crystal in our DFT code (4 atoms): 11 s on 16 vCPUs (Intel Xeon).", "melt and quench of the insulator on the channel with PET-MAD, 10 runs (286 atoms): 634 to 1,940 s each on 16 vCPUs (AMD EPYC, Intel Xeon).", "r²SCAN relaxation of the stack in our DFT code, 10 runs (376 atoms): 416 to 824 s each on 16 vCPUs (AMD EPYC, Intel Xeon).", "melt, quench and vibrations of the glass with PET-MAD, on its energy's gradient, 6 runs (99 atoms): 3,130 to 3,443 s each on 4 vCPUs (AMD EPYC).", "r²SCAN relaxation of the glass in our DFT code, 6 runs (99 atoms): 164 to 548 s each on 16 vCPUs (AMD EPYC, Intel Xeon).", "levels of the glass in our DFT code, once with HSE06 and twice with dielectric-dependent PBE0, 6 runs (99 atoms): 202 to 544 s each on 16 vCPUs (AMD EPYC, Intel Xeon)."]}